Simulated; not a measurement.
{"material": "amorphous SiO₂/largely crystalline HfO₂ with an oxide layer of 75% Sc and 25% Be", "family": "dipole layers between amorphous silica and largely crystalline hafnia", "design": {"dopant": "Be", "codopant": "Sc", "share": 75}, "added_cations_1e14_per_cm2": {"Be": 1.81, "Sc": 5.44}, "method": "Learned potentials made this structure. NEP89 quenched the two films, and PET-MAD relaxed them, and then, with every mass set to 25 u, melted the middle of the stack at 5000 K, held it at 3200 K for 4.5 ps, cooled it to 1400 K in 9 ps and then to 100 K, and relaxed it. r²SCAN at 500 eV (PAW, Γ point, dipole correction) then relaxed it for up to 12 steps, towards 0.12 eV/Å. Atoms tagged 0 stayed where the potentials put them, and those tagged 2 moved as one body. The undoped stacks' and crystalline oxides' values were calculated beforehand in the DFT code, with the same PAW files. A threshold shift is the vacuum step of a blank, which is the same stack with a layer of HfO₂, less this stack's.", "check_against_measurements": "This method missed its check: for six elements, differences between mean shifts were 0.32 V off, where 0.25 was allowed and predicting no change gives 0.44. That supports a large change's direction, and not its size. The other quantities are unchecked. No measured shift was compared for Be. Measured with Sc alone, in other stacks: −0.05 V for a whole film of its oxide, with fixed charge taken out (Adachi et al., ECS Transactions 11(4), 157, 2007).", "limits": "There is no silicon channel, gate metal or fixed charge, and the layer was put at the interface by hand. The potentials have no explicit long-range electrostatics. PET-MAD's energies favour large dipoles more than r²SCAN's do, so it probably exaggerates differences between layers. The slab's free faces can set its gap. The melt's height is fixed by an assumed volume for each oxide, which the added thickness mostly repeats.", "note": "This is one small glass. Its step scatters from glass to glass by 0.6 to 1.2 V, depending on the layer, so only the mean of many is a prediction. A state's shares are as the DFT code divides it among the atoms, and another division would give other shares.", "zero_of_the_shifts": "The blank only adds HfO₂ to HfO₂, which should shift nothing, yet its vacuum step lies 0.26 ± 0.05 V from that of the stack with no layer, for an unknown cause. So the zero of these shifts is unsure by about that much, and those from the blank were mostly more negative than the measured ones. This layer's mean shift is negative from the blank and positive from the stack with no layer, so the calculation doesn't show which way it moves a threshold.", "threshold_shift_of_all_cells_V": {"mean": -0.103, "standard_error": 0.061, "cells": 128, "mean_from_the_stack_with_no_layer": 0.162}, "r2SCAN": {"vacuum_step_hafnia_less_silica_eV": -1.47, "slab_gap_eV": 4.464, "highest_filled_state_shares": {"O": 0.95, "Si": 0.03, "Hf": 0.0, "Sc": 0.01, "Be": 0.01}, "lowest_empty_state_shares": {"O": 0.33, "Si": 0.0, "Hf": 0.32, "Sc": 0.35, "Be": 0.0}, "threshold_shift_V": -0.156, "largest_force_left_eV_per_angstrom": 0.115, "dopants": {"Be": {"effective_coordination_number": 2.97, "oxygen_bond_angstrom": 1.542, "share_of_its_oxygens_on_Si": 0.6, "share_of_its_oxygens_on_Hf": 0.4}, "Sc": {"effective_coordination_number": 4.71, "oxygen_bond_angstrom": 2.063, "share_of_its_oxygens_on_Si": 0.48, "share_of_its_oxygens_on_Hf": 0.52}}, "Si_O_Si_bridges": 41, "oxygens_on_one_Si": 14, "O_O_bonds": 0}, "structure_from_the_learned_potentials": {"cell_angstrom": [10.5, 10.5, 29.0], "elements": "O Si O O O O O O O O O O O Si Si Si O O Si Si O O O O Si Si O Si Si O Si O Si O O O O Si O Si Si O O O Si O O O O O Si O O O O O O O Si O Si O Si O O Si Si Si Si O O O O Hf O O O Hf O O O Hf O O Hf O O Hf Hf O O Hf O O O O Hf O O O O Hf Hf O Hf O Hf Hf O Hf O O O Hf O O Hf O O Hf O O O Hf Hf O Hf O O O O Hf Hf O O Hf O O O O O Hf O O O Sc Sc Be O Sc Sc O Be O O O Sc O O O O O Sc", "tags": "1001100011101111001100100000111001101100011111010110100111100001110011001211212221112211222111111221212222212112122211212211211122122112211122211111111111111111111", "positions_angstrom": [[8.685, 9.147, 14.279], [8.002, 7.991, 6.368], [7.133, 3.147, 7.739], [8.002, 6.483, 9.718], [0.114, 4.331, 12.877], [8.863, 3.274, 5.832], [6.727, 7.056, 5.982], [1.797, 2.548, 8.818], [10.247, 7.672, 12.789], [3.364, 6.5, 16.278], [2.08, 5.548, 14.377], [3.029, 1.208, 6.904], [0.905, 9.679, 11.72], [7.5, 10.15, 13.788], [9.36, 4.072, 11.834], [2.628, 5.099, 15.896], [7.755, 9.486, 5.707], [6.931, 1.698, 5.483], [6.647, 5.648, 12.204], [5.327, 8.453, 12.634], [6.109, 5.636, 8.115], [7.339, 0.576, 7.843], [10.146, 3.859, 10.374], [2.779, 5.827, 8.72], [5.842, 5.8, 6.528], [6.678, 1.872, 8.61], [9.803, 2.257, 8.287], [6.895, 0.259, 6.284], [4.569, 8.806, 9.766], [1.034, 7.094, 10.685], [0.177, 8.289, 11.351], [10.271, 7.116, 8.5], [10.006, 3.238, 6.969], [3.585, 3.17, 13.189], [5.887, 2.2, 12.502], [5.298, 10.439, 6.286], [5.953, 5.421, 10.726], [7.23, 1.784, 11.774], [10.113, 4.796, 7.415], [2.876, 5.554, 7.12], [8.895, 7.682, 9.158], [7.103, 1.853, 10.15], [8.512, 2.727, 12.138], [5.076, 9.339, 11.255], [10.022, 8.21, 14.297], [2.086, 0.926, 13.274], [8.03, 8.326, 7.953], [2.947, 5.502, 11.254], [1.516, 6.285, 6.535], [6.455, 7.278, 12.453], [0.742, 0.687, 12.332], [4.183, 9.732, 8.452], [7.649, 0.276, 12.304], [0.881, 2.665, 6.32], [4.234, 6.1, 6.397], [9.4, 8.612, 10.382], [3.948, 7.924, 13.244], [3.245, 7.982, 10.086], [2.488, 6.569, 10.153], [3.01, 3.944, 6.927], [10.464, 6.344, 7.076], [6.355, 4.455, 5.712], [4.367, 0.51, 7.49], [1.528, 10.143, 17.511], [0.588, 1.573, 10.928], [6.41, 6.341, 9.494], [2.219, 2.569, 7.238], [7.271, 3.165, 6.127], [0.317, 2.533, 9.616], [5.749, 7.802, 9.353], [9.401, 7.14, 6.07], [5.075, 1.674, 8.392], [0.375, 9.923, 19.746], [9.143, 10.034, 23.09], [3.79, 9.936, 19.102], [9.0, 1.876, 17.697], [5.642, 8.57, 21.696], [9.235, 5.747, 19.386], [2.142, 0.793, 21.51], [2.143, 3.319, 21.698], [7.393, 0.828, 23.465], [7.435, 8.416, 18.27], [7.444, 4.671, 19.733], [0.333, 7.184, 19.916], [7.392, 7.452, 21.986], [3.891, 6.078, 23.457], [7.31, 9.896, 19.649], [4.089, 3.138, 17.945], [2.143, 10.036, 23.091], [3.894, 8.886, 23.517], [9.141, 0.788, 21.506], [5.554, 0.472, 19.306], [7.369, 1.927, 19.8], [9.109, 3.586, 15.249], [3.972, 7.154, 19.838], [7.382, 7.177, 19.881], [7.454, 3.262, 18.273], [3.893, 0.828, 23.461], [2.143, 8.569, 21.699], [5.789, 7.158, 17.882], [5.643, 6.045, 21.504], [2.151, 6.04, 19.444], [3.892, 2.203, 21.99], [9.142, 3.314, 21.701], [5.643, 4.787, 23.086], [7.39, 3.638, 23.516], [3.891, 7.454, 21.988], [0.278, 3.098, 17.785], [7.392, 8.886, 23.513], [1.89, 0.236, 15.595], [1.149, 4.656, 16.522], [0.394, 3.635, 23.516], [9.147, 7.208, 17.998], [5.644, 10.037, 23.09], [9.144, 8.565, 21.698], [0.39, 6.076, 23.466], [9.102, 0.581, 19.342], [4.003, 1.905, 19.81], [9.146, 6.038, 21.505], [2.105, 0.667, 19.308], [2.137, 6.042, 21.507], [3.893, 3.637, 23.516], [3.596, 9.233, 15.928], [0.282, 8.557, 18.301], [0.392, 7.448, 21.991], [3.691, 1.184, 15.175], [5.644, 5.808, 19.357], [2.022, 7.526, 18.079], [0.393, 8.885, 23.517], [7.392, 6.079, 23.457], [5.81, 4.324, 17.87], [2.142, 4.786, 23.089], [7.391, 2.201, 21.991], [0.269, 1.962, 19.664], [3.592, 3.863, 16.16], [0.393, 2.2, 21.99], [5.642, 3.32, 21.695], [9.852, 6.919, 15.216], [5.62, 1.728, 17.633], [9.086, 4.373, 17.865], [5.645, 0.794, 21.509], [9.143, 4.785, 23.09], [0.39, 0.826, 23.461], [0.63, 4.695, 19.221], [7.31, 0.723, 15.012], [4.005, 8.243, 17.798], [5.347, 0.169, 15.818], [3.274, 1.793, 13.76], [3.689, 4.724, 19.14], [9.274, 1.71, 15.114], [2.212, 4.481, 12.649], [5.994, 9.438, 13.838], [5.147, 3.435, 12.988], [9.082, 9.682, 17.817], [5.824, 4.775, 13.235], [0.613, 1.719, 16.005], [2.823, 7.732, 14.772], [8.267, 5.272, 12.097], [5.871, 9.656, 17.49], [10.1, 0.917, 13.449], [0.952, 8.976, 14.821], [2.217, 2.259, 18.014], [10.311, 5.032, 14.884]]}, "structure_after_r2SCAN": {"cell_angstrom": [10.5, 10.5, 29.0], "elements": "O Si O O O O O O O O O O O Si Si Si O O Si Si O O O O Si Si O Si Si O Si O Si O O O O Si O Si Si O O O Si O O O O O Si O O O O O O O Si O Si O Si O O Si Si Si Si O O O O Hf O O O Hf O O O Hf O O Hf O O Hf Hf O O Hf O O O O Hf O O O O Hf Hf O Hf O Hf Hf O Hf O O O Hf O O Hf O O Hf O O O Hf Hf O Hf O O O O Hf Hf O O Hf O O O O O Hf O O O Sc Sc Be O Sc Sc O Be O O O Sc O O O O O Sc", "tags": "1001100011101111001100100000111001101100011111010110100111100001110011001211212221112211222111111221212222212112122211212211211122122112211122211111111111111111111", "positions_angstrom": [[8.651, 9.105, 14.184], [8.002, 7.991, 6.368], [7.133, 3.147, 7.739], [8.012, 6.48, 9.719], [0.123, 4.304, 12.798], [8.863, 3.274, 5.832], [6.727, 7.056, 5.982], [1.797, 2.548, 8.818], [10.219, 7.651, 12.691], [3.426, 6.506, 16.001], [2.049, 5.595, 14.146], [3.029, 1.208, 6.904], [0.965, 9.645, 11.618], [7.514, 10.137, 13.681], [9.359, 4.066, 11.783], [2.644, 5.133, 15.63], [7.755, 9.486, 5.707], [6.931, 1.698, 5.483], [6.66, 5.651, 12.179], [5.359, 8.455, 12.538], [6.109, 5.636, 8.115], [7.339, 0.576, 7.843], [10.16, 3.872, 10.33], [2.779, 5.827, 8.72], [5.842, 5.8, 6.528], [6.678, 1.872, 8.61], [9.803, 2.257, 8.287], [6.895, 0.259, 6.284], [4.584, 8.813, 9.742], [1.051, 7.059, 10.653], [0.197, 8.272, 11.28], [10.271, 7.116, 8.5], [10.006, 3.238, 6.969], [3.605, 3.2, 12.988], [5.929, 2.205, 12.516], [5.298, 10.439, 6.286], [5.971, 5.391, 10.707], [7.246, 1.784, 11.748], [10.113, 4.796, 7.415], [2.876, 5.554, 7.12], [8.895, 7.682, 9.158], [7.104, 1.892, 10.137], [8.546, 2.704, 12.106], [5.125, 9.385, 11.192], [10.022, 8.233, 14.181], [2.098, 0.97, 13.088], [8.03, 8.326, 7.953], [3.049, 5.55, 11.222], [1.516, 6.285, 6.535], [6.497, 7.289, 12.38], [0.738, 0.645, 12.22], [4.183, 9.732, 8.452], [7.663, 0.258, 12.2], [0.881, 2.665, 6.32], [4.234, 6.1, 6.397], [9.408, 8.634, 10.35], [3.963, 7.909, 13.065], [3.245, 8.017, 10.067], [2.523, 6.591, 10.134], [3.01, 3.944, 6.927], [10.464, 6.344, 7.076], [6.355, 4.455, 5.712], [4.367, 0.51, 7.49], [1.459, 10.162, 17.197], [0.526, 1.54, 10.852], [6.421, 6.332, 9.49], [2.219, 2.569, 7.238], [7.271, 3.165, 6.127], [0.31, 2.538, 9.584], [5.744, 7.782, 9.347], [9.401, 7.14, 6.07], [5.075, 1.674, 8.392], [0.316, 9.88, 19.395], [9.105, 9.993, 22.707], [3.747, 9.906, 18.778], [8.986, 1.848, 17.309], [5.605, 8.53, 21.314], [9.199, 5.724, 19.038], [2.105, 0.753, 21.127], [2.106, 3.278, 21.315], [7.355, 0.787, 23.083], [7.397, 8.379, 17.919], [7.4, 4.641, 19.361], [0.306, 7.159, 19.538], [7.354, 7.411, 21.603], [3.853, 6.038, 23.075], [7.292, 9.86, 19.297], [4.068, 3.094, 17.574], [2.105, 9.995, 22.708], [3.856, 8.845, 23.135], [9.103, 0.747, 21.124], [5.525, 0.435, 18.958], [7.341, 1.897, 19.413], [9.086, 3.625, 15.059], [3.937, 7.123, 19.448], [7.334, 7.14, 19.516], [7.441, 3.248, 17.902], [3.855, 0.787, 23.078], [2.105, 8.528, 21.316], [5.78, 7.103, 17.509], [5.606, 6.004, 21.122], [2.11, 6.014, 19.057], [3.855, 2.162, 21.608], [9.105, 3.273, 21.319], [5.605, 4.747, 22.704], [7.352, 3.597, 23.134], [3.853, 7.414, 21.605], [0.284, 3.086, 17.5], [7.354, 8.845, 23.13], [1.871, 0.299, 15.314], [1.186, 4.715, 16.317], [0.356, 3.594, 23.134], [9.096, 7.181, 17.671], [5.606, 9.996, 22.707], [9.106, 8.524, 21.316], [0.352, 6.035, 23.084], [9.063, 0.538, 18.966], [4.004, 1.881, 19.446], [9.108, 5.997, 21.123], [2.07, 0.619, 18.958], [2.099, 6.002, 21.125], [3.856, 3.597, 23.133], [3.54, 9.268, 15.652], [0.235, 8.527, 17.93], [0.354, 7.408, 21.609], [3.687, 1.241, 14.966], [5.606, 5.762, 18.973], [1.979, 7.526, 17.703], [0.356, 8.844, 23.135], [7.354, 6.038, 23.075], [5.783, 4.271, 17.506], [2.104, 4.746, 22.707], [7.354, 2.16, 21.609], [0.224, 1.927, 19.309], [3.572, 3.862, 15.81], [0.355, 2.159, 21.608], [5.605, 3.279, 21.313], [9.917, 6.971, 15.142], [5.582, 1.665, 17.262], [9.092, 4.35, 17.556], [5.608, 0.753, 21.126], [9.105, 4.745, 22.707], [0.353, 0.785, 23.079], [0.6, 4.664, 18.943], [7.323, 0.732, 14.87], [3.995, 8.214, 17.471], [5.315, 0.193, 15.577], [3.292, 1.836, 13.565], [3.649, 4.699, 18.745], [9.25, 1.746, 14.973], [2.191, 4.452, 12.47], [6.001, 9.44, 13.737], [5.166, 3.464, 12.918], [9.04, 9.66, 17.439], [5.851, 4.789, 13.226], [0.638, 1.822, 15.728], [2.773, 7.753, 14.54], [8.279, 5.263, 12.075], [5.805, 9.602, 17.2], [10.118, 0.802, 13.36], [0.938, 9.016, 14.618], [2.207, 2.232, 17.705], [10.297, 5.078, 14.735]]}, "run_times": ["melt and quench of 2 cells with the learned potential PET-MAD, 64 runs (163 atoms): 2,626 to 5,977 s each on 4 vCPUs (AMD EPYC, Intel Xeon).", "r²SCAN relaxation, 128 runs (163 atoms): 97 to 1,027 s each on 16 vCPUs (AMD EPYC, Intel Xeon).", "HSE06 single point, 4 runs (163 atoms): 608 to 987 s each on 16 vCPUs (AMD EPYC, Intel Xeon)."]}